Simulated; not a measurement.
{"formula": "BaLa2PtO5", "space_group": "P4/mbm", "property": "point defect", "of": {"defect": "K on Ba's site"}, "method": {"name": "r²SCAN supercell at one k-point, searched from several starting structures in PBEsol, relaxed in VASP, given its energies by single points in our DFT code, corrected for its size, and set against HSE06's band edges", "program": "VASP 6.6.1 for the supercells' structures, with our DFT code for their energies, our DFT code for the band edges and the permittivity, and pydefect 0.10.1 for the correction", "known_error": "Twenty-four acceptors' levels were 0.26 eV from measured ones on average, and mostly too deep; formation energies were 0.5 eV off for Schottky and Frenkel pairs, nearly all in halides, and a like calculation of neutral oxygen vacancies was 0.8 eV off. All those tests but the oxygen vacancies' had VASP's energies for the supercells, and not our DFT code's. The cells weren't relaxed again in our DFT code, which would usually change the energies only slightly."}, "notes": ["Charges from +1 to −1 were calculated, in a supercell of 72 atoms whose images lie 11.4 Å apart. There, at one mean-value k-point, away from Γ, VASP relaxed ten defect structures with PBEsol, and then, with r²SCAN, the best at each charge that the defect held. A relaxation stops, often at its first step in the second functional, once it is predicted to gain under 4 meV more in the first or 8 meV in the second, and that gain is counted. One that runs out of steps may have up to 50 meV left. The size correction (after Kumagai and Oba) uses a static permittivity of 27 to 31 by axis.", "Only the nearest neighbours are listed, so longer bonds may be left out. In such a compound of Pt, HSE06's gap may be too wide as well as too narrow, and the levels' depths err with it. The edges' error also passes into the formation energies of charged states, and of those with a shallow or localised carrier.", "The remaining notes are on the crystal's structure and ground state.", "In our tests on compounds of Rh, Ir, Pd, Pt or Au with oxygen or a halogen, the gap in r²SCAN was typically 30 to 50% narrower than HSE06's, which may itself be too wide.", "With spin–orbit coupling a gap in r²SCAN is usually too narrow, so it needn't be nearer the real one than the gap without."], "caution": "Some of these results are doubtful; see the notes after them.", "values": {"host_band_gap_eV": 3.67, "stable_charges": [-1], "further_charges_may_be_stable": true, "transition_levels": [], "formation_energy_with_fermi_level_at_valence_band_top_eV": {"-1": 0.9}, "formation_energy_with_fermi_level_in_mid_gap_eV": -0.94, "growth_for_these_energies": {"favours_the_defect": "most", "chemical_potentials_from_elements_at_0_K_eV": {"K": -1.84, "Ba": -5.03}, "in_equilibrium_with": ["O₂ gas at 1000 K and 1 bar", "solid La₄PtO₇ (structure by analogy)", "solid La₂O₃ from the Materials Project", "solid K₃Pt₂O₄ from the Materials Project"]}}, "structure": {"cell": {"a": 6.908, "c": 5.945}, "sites": [["Ba", "2a", 0, 0, 0], ["La", "4h", 0.1753, 0.6753, 0.5], ["Pt", "2d", 0, 0.5, 0], ["O", "2b", 0, 0, 0.5], ["O", "8k", 0.3586, 0.8586, 0.2464]], "relaxed_in": "r²SCAN", "starting_structure": "a measured one from the Crystallography Open Database"}, "ground_state": {"method": "r²SCAN", "program": "our DFT code", "energy_above_hull_meV_per_atom": 0, "magnetic_order": "none"}, "notes_on_the_results": {"notes": ["Aligned by the mean electrostatic potential, HSE06's valence-band top lies 0.78 eV below r²SCAN's, and its conduction-band bottom 0.19 eV above r²SCAN's, whose gap is 2.70 eV with the supercell's settings. These values leave out spin–orbit coupling, which narrows the ground state's gap by 0.14 eV. Unless it is said below, a deep level stays put while those edges move, so its depth changes by that edge's shift.", "The formation energies and levels are from single points in our DFT code with r²SCAN, at the same k-point, on the structures that VASP relaxed: the perfect cell's and the defect's at charges of +1 and −1, and also as the trapped hole distorts it. The elements' energies are our DFT code's too, as the chemical potentials are. The structures, the spins, the orbitals that decide which states count and the relaxation that follows a capture are VASP's. So are r²SCAN's own gap and band edges above, and the energy by which the perfect crystal traps a carrier, which therefore compares only roughly with the energies here.", "It isn't known whether the defect can turn positive.", "At a charge of −1, it has 10 O at 3.01 to 3.12 Å and 4 Pt at 3.47 Å, where Ba had 10 O at 2.97 to 3.04 Å and 4 Pt at 3.45 Å. At a charge of 0 the defect has the localised hole. 62% of its orbital is on one Pt, with 15% in all on two O nearby. The Pt's 4 bonds to O, of 2.02 Å, shorten by 0.05 Å.", "The following capture's numbers are only for information, and aren't settled, since the energy of one of its two charges isn't. At a charge of 0 the defect can capture an electron from the conduction-band bottom, which frees 3.13 eV. The atoms then move, by 1.7 amu^½ Å in mass-weighted distance, and give 0.61 eV to phonons, so the emission peaks at 2.53 eV. Of that relaxation, 0.24 eV is the correction for the cell's size, mostly for the ions' polarisation beyond it. The motion and its forces are only those within the cell. By the forces that set off that motion, the phonons' mean energy is 72 meV, and so the Huang–Rhys factor is 8.4. That makes the band 0.49 eV wide at half its height in the cold, and 0.52 eV at 300 K. The two states' parabolas cross 2.6 eV up, which is the classical barrier to capture without light. Any error in HSE06's gap passes into these energies.", "Much of the conduction-band bottom lies on La, whose 4f levels r²SCAN misplaces, so the defect's levels are less sure than usual.", "A hole traps itself beside it by 0.51 eV, and in the perfect crystal by 0.37 eV, both by VASP, so the defect hardly binds it, and the energy and levels at a charge of 0 aren't counted.", "These numbers aren't settled, and are only for information. With the Fermi level at the valence-band top, the formation energy came out at 1.93 eV at a charge of +1 and 0.36 eV at 0. A localised carrier's energy is from an orbital of the distorted cell without it, and moves with its band edge from r²SCAN to HSE06. Counted from the valence-band top, the runs put the level (0/−1) at 0.54 eV.", "O₂ is taken as no richer than at 1000 K and 1 bar, and all else is at 0 K. With the Fermi level less than 2.77 eV below the conduction-band bottom its energy is below zero, so it would form until it had pushed the Fermi level back."]}, "run_times": {"this_property": ["Our DFT code, r²SCAN single point, 5 runs: from 10 s (18 atoms, 36 k-points) to 89 s (72 atoms, 1 k-point, charged cell) on 4 vCPUs, summing to 3.6 min.", "Our DFT code, HSE06 single point with band energies (18 atoms, 36 k-points, bands at 4 k-points): 2.1 min on 16 vCPUs (AMD EPYC).", "Our DFT code, r²SCAN single point with band energies, 2 runs (18 atoms, 5×5×5 k-mesh): 15 s (bands at 4 k-points) and 19 s (bands at 14 k-points) on 4 vCPUs.", "Our DFT code, r²SCAN DFPT Γ-point phonons, permittivity and Born charges with their ground state (18 atoms, 36 k-points, further k-points of its own for the field's response): 43 s on 16 vCPUs (AMD EPYC).", "pydefect, finite-size charge corrections, 16 runs: 2 to 3 s each on 4 vCPUs (AMD EPYC), summing to 43 s.", "Its runs, timed or not, include those on the perfect crystal, and any on an element, but not those behind its hull of competing phases."]}}